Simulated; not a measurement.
{"material": "Pnnm NiSb₂(010) on R-3 Mo₃Te₄(10-11)", "family": "joints between two conductors", "design": {"substrate": "Mo3Te4", "film": "NiSb2", "fit": 1}, "method": "One abrupt interface between two stoichiometric slabs in vacuum, at 0 K, with the film strained to the substrate. Indices are on the axes of each space group's standard setting. Each crystal was relaxed beforehand in r²SCAN+rVV10 in VASP. The learned potential PET-MAD ranked its faces and endings, and with D3 chose the arrangement, and but for magnetic metals and some other magnets set the film's thinning and inner displacements and each slab's far face, which DFT holds as they are. r²SCAN+rVV10 in our DFT code (PAW, 480 eV, dipole correction) relaxed up to 6 Å on each side of the interface, and the same atoms of each slab alone, for up to three pairs of endings. The values are those of the pair with the highest work of separation less the cost of its two cuts, which is the potential's less what the bare slabs gain in DFT.", "check_against_measurements": {"summary": "The works were compared with published values for 30 pairs. The 6 pairs of solid elements, whose values rest on estimated surface energies, were 0.27 J/m² off (root mean square), but the 24 of a metal on a carbide, nitride or boride, mostly measured as liquid drops and then raised by 28% (the median by which the solid metals' calculated surface energies exceed their liquids' measured surface tensions), were 1.3 J/m² too high on average, and their differences hardly beat predicting none (1.15 against 1.26 J/m²). The work functions of 41 faces, nearly all of elements, were 0.31 eV off, and 0.11 eV too low on average. Works between other compounds, and the distance, are unchecked. About a fifth of the library was added after this comparison: most of its magnets, ordered alloys and semimetals, every crystal of over 24 atoms, and those with Pr, Nd or a noble gas.", "properties": {"work of separation": {"bar": "missed, with an error in a change of 1.18 J/m², against a bar of 0.45 and 1.44 for predicting no change", "least_change_taken_as_resolved": "1.45 J/m²"}, "contact potential": {"bar": "missed, with an error in a change of 0.41 eV, against a bar of 0.30 and 0.82 for predicting no change", "least_change_taken_as_resolved": "0.45 eV"}}}, "warnings": ["Nothing tests how far the two crystals would react in time, or whether this interface could be grown. Other faces, endings or oxygen contents can give very different values."], "substrate": {"formula": "Mo3Te4", "space_group": "R-3", "lattice_lengths_A": [10.278, 10.278, 11.773], "face": "(10-11)", "cells_in_the_ending": 1, "outer_planes_before_relaxing": "Te, MoTe at 0.8 Å, Te at 1.0 Å, MoTe at 2.0 Å", "on_the_relaxed_bare_face": "each element's outermost atom lies at a depth of 0.0 Å for Te and 1.0 Å for Mo", "bare_work_function_eV": 5.06}, "film": {"formula": "NiSb2", "space_group": "Pnnm", "lattice_lengths_A": [5.172, 6.294, 3.848], "face": "(010)", "cells_in_the_ending": 1, "outer_planes_before_relaxing": "Sb, Ni at 0.9 Å, Sb at 1.8 Å", "on_the_relaxed_bare_face": "each element's outermost atom lies at a depth of 0.0 Å for Sb and 1.2 Å for Ni", "note": "The lattice lengths are the unstrained crystal's, and the bare levels the strained film's.", "bare_work_function_eV": 4.93}, "fit": "8 cells of NiSb₂(010) on 3 of Mo₃Te₄(10-11), with [100] along [1-210], in 151.7 Å² and 180 atoms; the film is strained by −0.6% and −4.1% in the plane and +1.9% along its normal", "values": {"work_of_separation_J_per_m2": 0.69, "shortest_distance_across_A": 2.65, "contact_potential_eV": -0.13}, "standard_errors": {}, "definitions": {"work_of_separation_J_per_m2": "The energy to part the interface into two relaxed slabs, with the film still strained.", "shortest_distance_across_A": "The shortest distance between an atom of the substrate and one of the film.", "contact_potential_eV": "The film's work function less the substrate's, on the bare faces that join."}, "search": ["the learned potential PET-MAD, with D3's dispersion, relaxed 32 placings, and has a work of separation of 0.78 J/m² for this one", "Mo₃Te₄ ends, before relaxing and in one cell of its face, in Te, MoTe at 0.8 Å, Te at 1.0 Å, MoTe at 2.0 Å", "NiSb₂ ends, before relaxing and in one cell of its face, in Sb, Ni at 0.9 Å, Sb at 1.8 Å"], "other_endings": [], "bonding": "shortest distance across 2.65 Å (Ni–Te, the film's atom first); contacts within 1.17 times their covalent radii and 0.7 Å of both atoms' shortest: Ni–Te 2.0 per nm² at 2.65–2.91 Å, Sb–Mo 2.6 per nm² at 2.78–3.22 Å, Sb–Te 4.6 per nm² at 2.95–3.18 Å", "structure": {"cell_A": [[-7.424, 7.107, 0.0], [-6.494, -14.214, 0.0], [0.0, 0.0, 40.32]], "symbols": "Te Te Mo Te Te Mo Mo Mo Mo Te Te Mo Te Te Te Te Mo Te Te Mo Mo Mo Mo Te Te Mo Te Te Te Te Mo Te Te Mo Mo Mo Mo Te Te Mo Te Te Te Te Mo Te Te Mo Mo Mo Mo Te Te Mo Te Te Te Te Mo Te Te Mo Mo Mo Mo Te Te Mo Te Te Te Te Mo Te Te Mo Mo Mo Mo Te Te Mo Te Te Sb Ni Sb Sb Ni Sb Sb Ni Sb Sb Ni Sb Sb Ni Sb Sb Ni Sb Sb Ni Sb Sb Ni Sb Sb Ni Sb Sb Ni Sb Sb Ni Sb Sb Ni Sb Sb Ni Sb Sb Ni Sb Sb Ni Sb Sb Ni Sb Sb Ni Sb Sb Ni Sb Sb Ni Sb Sb Ni Sb Sb Ni Sb Sb Ni Sb Sb Ni Sb Sb Ni Sb Sb Ni Sb Sb Ni Sb Sb Ni Sb Sb Ni Sb Sb Ni Sb Sb Ni Sb Sb Ni Sb Sb Ni Sb", "substrate_atoms": 84, "positions_from_the_learned_potential_A": [[-5.64, -3.38, 7.26], [-1.98, -2.08, 7.94], [-3.33, -4.42, 8.27], [-4.68, -6.83, 8.23], [-8.52, 1.33, 9.1], [-4.31, -2.27, 9.42], [-5.66, -4.6, 9.71], [-2.08, -3.42, 10.33], [-3.45, -5.81, 10.58], [-6.63, -2.26, 10.87], [-3.08, -1.23, 11.72], [-4.39, -3.63, 11.83], [-5.75, -6.0, 12.05], [-9.41, 2.34, 12.71], [-5.43, -2.98, 14.38], [-1.62, -1.69, 14.98], [-2.98, -4.06, 15.25], [-4.3, -6.45, 15.39], [-8.15, 1.72, 16.13], [-3.94, -1.91, 16.42], [-5.28, -4.27, 16.76], [-1.66, -3.05, 17.36], [-2.99, -5.38, 17.65], [-6.21, -1.86, 17.93], [-2.58, -0.83, 18.65], [-4.03, -3.22, 18.81], [-5.28, -5.7, 19.09], [-9.15, 2.91, 19.86], [-5.95, 3.73, 7.26], [-8.78, -9.19, 7.94], [-3.64, 2.69, 8.27], [-4.99, 0.28, 8.23], [-1.4, 1.33, 9.1], [-11.11, -9.38, 9.42], [-5.97, 2.5, 9.71], [-8.88, -10.52, 10.33], [-3.76, 1.3, 10.58], [-6.94, 4.85, 10.87], [-9.88, -8.34, 11.72], [-4.7, 3.47, 11.83], [-6.06, 1.1, 12.05], [-8.79, -11.88, 12.71], [-5.74, 4.12, 14.38], [-8.42, -8.86, 15.07], [-3.31, 3.02, 15.31], [-4.63, 0.65, 15.39], [-7.56, -12.52, 16.24], [-10.77, -9.04, 16.5], [-5.64, 2.86, 16.78], [-8.51, -10.22, 17.47], [-3.4, 1.69, 17.7], [-6.56, 5.23, 18.0], [-9.34, -7.91, 18.61], [-4.39, 3.94, 18.96], [-5.75, 1.36, 19.03], [-8.74, -11.56, 19.94], [-5.33, -10.48, 7.26], [-9.09, -2.08, 7.94], [-10.44, -4.42, 8.27], [-11.8, -6.83, 8.23], [-8.21, -5.78, 9.1], [-11.42, -2.27, 9.42], [-12.77, -4.6, 9.71], [-9.19, -3.42, 10.33], [-10.57, -5.81, 10.58], [-6.32, -9.37, 10.87], [-10.19, -1.23, 11.72], [-11.5, -3.63, 11.83], [-12.86, -6.0, 12.05], [-9.1, -4.77, 12.71], [-5.12, -10.09, 14.38], [-8.78, -1.68, 14.92], [-10.09, -4.08, 15.26], [-11.4, -6.46, 15.47], [-7.82, -5.41, 16.15], [-11.07, -1.92, 16.42], [-12.37, -4.26, 16.8], [-8.72, -3.01, 17.28], [-10.04, -5.33, 17.71], [-5.9, -9.03, 18.05], [-9.63, -0.79, 18.59], [-11.01, -3.15, 18.81], [-12.37, -5.65, 19.15], [-8.6, -4.0, 19.81], [-8.3, -2.8, 33.06], [-10.46, -3.29, 31.86], [-10.35, -0.84, 31.31], [-9.65, -4.07, 29.71], [-3.6, -7.3, 28.84], [-11.24, -2.54, 27.93], [-8.08, -3.0, 26.53], [-10.42, -3.32, 25.65], [-10.21, -0.96, 24.8], [-9.8, -4.04, 23.24], [-3.59, -7.32, 22.62], [-11.43, -2.4, 21.46], [-4.59, -6.35, 33.06], [-6.75, -6.84, 31.86], [-6.64, -4.4, 31.31], [-5.93, -7.62, 29.71], [-7.31, -3.74, 28.84], [-7.53, -6.09, 27.93], [-4.38, -6.52, 26.57], [-6.71, -6.82, 25.69], [-6.54, -4.51, 24.65], [-5.93, -7.52, 23.39], [-7.44, -3.88, 22.37], [-7.67, -6.33, 21.48], [-10.85, -5.47, 33.06], [-13.02, -5.95, 31.86], [-5.48, -10.62, 31.31], [-12.2, -6.73, 29.71], [-6.15, -9.96, 28.84], [-6.37, -12.31, 27.93], [-10.66, -5.65, 26.58], [-13.02, -5.97, 25.69], [-5.35, -10.72, 24.86], [-12.19, -6.68, 23.41], [-6.13, -9.88, 22.72], [-6.24, -12.08, 21.72], [-7.14, -9.02, 33.06], [-9.3, -9.51, 31.86], [-9.19, -7.06, 31.31], [-8.49, -10.29, 29.71], [-9.87, -6.41, 28.84], [-10.08, -8.76, 27.93], [-6.96, -9.18, 26.6], [-9.28, -9.54, 25.66], [-9.03, -7.18, 24.82], [-8.53, -10.15, 23.28], [-9.86, -6.47, 22.64], [-10.29, -8.67, 21.47], [-6.91, 6.08, 33.06], [-1.65, -1.51, 31.86], [-1.53, 0.93, 31.31], [-8.25, 4.82, 29.71], [-2.21, 1.59, 28.84], [-2.42, -0.76, 27.93], [-6.74, 5.89, 26.58], [-1.64, -1.53, 25.63], [-1.42, 0.83, 24.69], [-8.32, 4.86, 23.26], [-2.16, 1.68, 22.43], [-2.63, -0.65, 21.61], [-3.2, 2.53, 33.06], [-5.36, 2.04, 31.86], [-5.25, 4.49, 31.31], [-4.54, 1.26, 29.71], [-5.92, 5.14, 28.84], [-6.14, 2.79, 27.93], [-3.01, 2.32, 26.53], [-5.36, 2.01, 25.61], [-5.12, 4.36, 24.8], [-4.58, 1.34, 23.22], [-5.94, 5.21, 22.68], [-6.07, 3.06, 21.46], [-2.04, -3.69, 33.06], [-4.2, -4.18, 31.86], [-4.09, -1.73, 31.31], [-3.38, -4.96, 29.71], [-4.76, -1.08, 28.84], [-4.98, -3.43, 27.93], [-1.83, -3.91, 26.5], [-4.19, -4.2, 25.59], [-3.98, -1.85, 24.78], [-3.48, -4.89, 23.18], [-4.81, -1.08, 22.62], [-5.13, -3.27, 21.4], [-5.75, -0.14, 33.06], [-7.91, -0.62, 31.86], [-7.8, 1.82, 31.31], [-7.09, -1.4, 29.71], [-8.48, 2.47, 28.84], [-8.69, 0.12, 27.93], [-5.57, -0.32, 26.57], [-7.88, -0.64, 25.63], [-7.68, 1.69, 24.62], [-7.17, -1.46, 23.24], [-8.46, 2.48, 22.35], [-8.86, 0.08, 21.5]], "relaxed_positions_A": [[-5.64, -3.38, 7.26], [-1.98, -2.08, 7.94], [-3.33, -4.42, 8.27], [-4.68, -6.83, 8.23], [-8.52, 1.33, 9.1], [-4.31, -2.27, 9.42], [-5.66, -4.6, 9.71], [-2.08, -3.42, 10.33], [-3.45, -5.81, 10.58], [-6.63, -2.26, 10.87], [-3.08, -1.23, 11.72], [-4.39, -3.63, 11.83], [-5.75, -6.0, 12.05], [-9.41, 2.34, 12.71], [-5.43, -2.98, 14.38], [-1.65, -1.7, 15.03], [-3.02, -4.07, 15.28], [-4.32, -6.46, 15.4], [-8.18, 1.73, 16.17], [-3.99, -1.91, 16.46], [-5.33, -4.27, 16.76], [-1.7, -3.05, 17.4], [-3.04, -5.38, 17.67], [-6.27, -1.87, 17.94], [-2.62, -0.82, 18.7], [-4.08, -3.21, 18.85], [-5.34, -5.69, 19.07], [-9.21, 2.92, 19.91], [-5.95, 3.73, 7.26], [-8.78, -9.19, 7.94], [-3.64, 2.69, 8.27], [-4.99, 0.28, 8.23], [-1.4, 1.33, 9.1], [-11.11, -9.38, 9.42], [-5.97, 2.5, 9.71], [-8.88, -10.52, 10.33], [-3.76, 1.3, 10.58], [-6.94, 4.85, 10.87], [-9.88, -8.34, 11.72], [-4.7, 3.47, 11.83], [-6.06, 1.1, 12.05], [-8.79, -11.88, 12.71], [-5.74, 4.12, 14.38], [-8.45, -8.9, 15.07], [-3.33, 3.0, 15.31], [-4.66, 0.64, 15.42], [-7.6, -12.53, 16.24], [-10.8, -9.05, 16.53], [-5.67, 2.85, 16.81], [-8.55, -10.22, 17.49], [-3.43, 1.69, 17.75], [-6.61, 5.22, 18.0], [-9.37, -7.91, 18.62], [-4.44, 3.92, 18.94], [-5.8, 1.32, 19.04], [-8.76, -11.48, 19.99], [-5.33, -10.48, 7.26], [-9.09, -2.08, 7.94], [-10.44, -4.42, 8.27], [-11.8, -6.83, 8.23], [-8.21, -5.78, 9.1], [-11.42, -2.27, 9.42], [-12.77, -4.6, 9.71], [-9.19, -3.42, 10.33], [-10.57, -5.81, 10.58], [-6.32, -9.37, 10.87], [-10.19, -1.23, 11.72], [-11.5, -3.63, 11.83], [-12.86, -6.0, 12.05], [-9.1, -4.77, 12.71], [-5.12, -10.09, 14.38], [-8.79, -1.73, 14.94], [-10.13, -4.11, 15.27], [-11.45, -6.48, 15.47], [-7.87, -5.42, 16.17], [-11.1, -1.92, 16.43], [-12.42, -4.25, 16.8], [-8.79, -3.03, 17.33], [-10.12, -5.35, 17.72], [-5.95, -9.02, 18.01], [-9.74, -0.8, 18.61], [-11.08, -3.16, 18.85], [-12.46, -5.63, 19.16], [-8.72, -4.09, 19.82], [-8.28, -2.83, 33.13], [-10.45, -3.32, 31.93], [-10.33, -0.87, 31.38], [-9.63, -4.09, 29.78], [-3.58, -7.33, 28.91], [-11.22, -2.57, 27.99], [-8.07, -3.04, 26.61], [-10.42, -3.31, 25.74], [-10.18, -0.94, 24.89], [-9.84, -3.91, 23.34], [-3.52, -7.3, 22.69], [-11.46, -2.33, 21.47], [-4.57, -6.38, 33.13], [-6.73, -6.87, 31.93], [-6.62, -4.42, 31.38], [-5.92, -7.65, 29.78], [-7.3, -3.77, 28.91], [-7.51, -6.12, 27.99], [-4.38, -6.54, 26.67], [-6.68, -6.87, 25.78], [-6.51, -4.57, 24.74], [-5.86, -7.56, 23.49], [-7.48, -4.03, 22.46], [-7.54, -6.45, 21.49], [-10.84, -5.49, 33.13], [-13.0, -5.98, 31.93], [-5.46, -10.64, 31.38], [-12.18, -6.76, 29.78], [-6.14, -9.99, 28.91], [-6.35, -12.34, 27.99], [-10.63, -5.68, 26.65], [-12.97, -5.99, 25.74], [-5.34, -10.74, 24.92], [-12.07, -6.69, 23.44], [-6.12, -9.9, 22.78], [-6.21, -12.1, 21.79], [-7.12, -9.05, 33.13], [-9.29, -9.54, 31.93], [-9.17, -7.09, 31.38], [-8.47, -10.31, 29.78], [-9.85, -6.44, 28.91], [-10.06, -8.79, 27.99], [-6.95, -9.21, 26.68], [-9.26, -9.54, 25.73], [-8.98, -7.18, 24.87], [-8.53, -10.15, 23.36], [-9.7, -6.29, 22.71], [-10.21, -8.52, 21.53], [-6.89, 6.06, 33.13], [-1.63, -1.54, 31.93], [-1.52, 0.91, 31.38], [-8.24, 4.79, 29.78], [-2.19, 1.56, 28.91], [-2.41, -0.79, 27.99], [-6.71, 5.86, 26.64], [-1.6, -1.55, 25.69], [-1.36, 0.81, 24.74], [-8.26, 4.84, 23.32], [-2.13, 1.67, 22.47], [-2.61, -0.67, 21.68], [-3.18, 2.5, 33.13], [-5.34, 2.01, 31.93], [-5.23, 4.46, 31.38], [-4.52, 1.24, 29.78], [-5.91, 5.11, 28.91], [-6.12, 2.76, 27.99], [-2.99, 2.29, 26.58], [-5.33, 1.99, 25.68], [-5.09, 4.34, 24.84], [-4.56, 1.3, 23.27], [-5.88, 5.18, 22.68], [-6.08, 3.0, 21.5], [-2.02, -3.72, 33.13], [-4.18, -4.2, 31.93], [-4.07, -1.76, 31.38], [-3.36, -4.98, 29.78], [-4.74, -1.11, 28.91], [-4.96, -3.46, 27.99], [-1.81, -3.94, 26.55], [-4.17, -4.22, 25.68], [-3.94, -1.87, 24.86], [-3.47, -4.88, 23.26], [-4.81, -1.14, 22.7], [-5.2, -3.32, 21.46], [-5.73, -0.16, 33.13], [-7.89, -0.65, 31.93], [-7.78, 1.79, 31.38], [-7.08, -1.43, 29.78], [-8.46, 2.45, 28.91], [-8.67, 0.1, 27.99], [-5.55, -0.35, 26.64], [-7.85, -0.68, 25.72], [-7.64, 1.64, 24.68], [-7.17, -1.54, 23.33], [-8.46, 2.43, 22.4], [-8.78, 0.01, 21.53]], "largest_force_eV_per_A": 0.069}, "run_times": ["structure search with the learned potential PET-MAD and D3 (180 atoms): 146 s on 16 vCPUs (Intel Xeon).", "r²SCAN+rVV10 relaxation of a slab in our DFT code, 3 runs (84 to 180 atoms): 350 to 1,102 s each on 16 vCPUs (Intel Xeon).", "r²SCAN+rVV10 single point of a slab in our DFT code, 3 runs (84 to 180 atoms): 70 to 459 s each on 16 vCPUs (AMD EPYC, Intel Xeon)."]}